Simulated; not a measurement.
{"title": "HCl turning NH₂ into NH₃, on GaN(10-10), with one NH₂ on each top Ga and one H on each top N (after 1 HCl)", "sort": "an anion's removal by an acid", "process": "chemical etching, by neutral molecules or atoms in a vacuum, with no ions, light or solvent", "equation": "*Ga + *NH₂ + HCl(g) → *Ga–Cl + NH₃(g)", "notation": "A star marks an atom that is bound to the rest of the solid, a dot a dangling bond, and (g) one molecule or atom in the gas. A cation is written with every halogen that touches it, shared ones included, and without its other anions, so that isn't its valence.", "surface": "GaN(10-10), with one NH₂ on each top Ga and one H on each top N. The surface had already been through *Ga + *NH + HCl(g) → *Ga–Cl + *NH–H. Each earlier step gave the lowest such product that a search found, whatever its barrier.", "molecules": ["HCl, hydrogen chloride"], "series": [{"series": "A molecule parts over two of the surface's atoms (the etchant: HCl; the proton's relay: none; the earlier steps: 1 × HCl on one anion; the atoms to which its halves are drawn: a cation and NH₂)", "what_changes": "the surface and its site", "here": "GaN(10-10), with one NH₂ on each top Ga and one H on each top N; Ga and NH₂"}, {"series": "A molecule parts over two of the surface's atoms (the etchant: HX; the proton's relay: none; the surface: GaN(10-10), with one NH₂ on each top Ga and one H on each top N; the earlier steps: 1 × HX on one N; the atoms to which its halves are drawn: Ga and NH₂)", "what_changes": "the halogen X", "here": "Cl"}], "method": {"slab": "The slab was cut from the bulk crystal, with 4 bilayers and the same ending on its back. That and the lowest 2 bilayers are held. The best arrangements from annealing with the learned potential PET-MAD-S were at most 0.01 eV lower in DFT. For this record DFT relaxed all but the 72 held atoms of the slab's 146 (Ga₄₈N₆₀H₃₇Cl), in a periodic cell of 10.85 by 10.35 Å at 118° (0.99 nm²) that is 27.5 Å high. The cell's sides and the held atoms' places were set beforehand, with our DFT code, another plane-wave PAW code.", "dft": "Plane-wave PAW DFT in VASP 6.6.1, with a cutoff of 500 eV, the Γ point alone, Gaussian smearing of 0.01 eV and a dipole correction. Each gas is one molecule in a box, at the same cutoff. The PAW datasets are VASP's Cl_h, Ga_d, H_GW and N_GW_new, whose projectors are applied in real space on slabs. Structures were converged on r²SCAN+rVV10's own forces, to 0.03 eV/Å unless a doubt says otherwise, by our optimiser, in which a learned potential only chooses the next point. Each energy is then a single point from a fresh start, with its total moment held at a whole number. Where a closed shell on a slab had orbitals that polarise easily, or a narrow gap, a start with opposed moments was tried too, and a triplet if that won, if the gap was narrow or, in r²SCAN+rVV10, if one atom had filled and empty levels close together. A molecule with a small gap was tried at other total moments. Other methods began from r²SCAN+rVV10's moments, and on a slab kept an open shell's total. The lowest state is given, and that search can miss a lower one. The values in HSE06-D3(BJ), rev-vdW-DF2 and RPBE are such single points on r²SCAN+rVV10's structures, and not those methods' own minima or saddles. RPBE has no dispersion term, so can put a state that dispersion binds, as it does a large adsorbed molecule, far too high. Short launches in RPBE start each run, seed its spins, and print the charges of r²SCAN+rVV10's orbitals, which they then hold still. Their energies and forces, of which VASP can warn, aren't used. HSE06's exact exchange is on VASP's coarser grid (PRECFOCK = Fast), which by an estimate puts about 1% of such cases off by 0.02 to 0.05 eV, or over 10% of a small value.", "search": "Paths were searched with the potential PET-MAD (PET-MAD-S 1.6, learned from r²SCAN without spin), with D3(BJ) added. From 6 choices of reacting atoms it relaxed 240 poses with the bonds half made, tried to climb from 3 of them to saddles, and drove the bonds from 78 other starts, and found 0 paths. The choices were of these sorts: over two atoms that aren't bonded; over two bonded atoms. A path, or another reaction altogether, may exist. Beside those counts, a second search from 23 new starts, with another learned potential, offered DFT no further path. The lowest product was also sought by a second search, from new starts.", "zero_point_terms": "They are harmonic, from the vibrations of 15 atoms at and around the reacting bonds, with all the others held. DFT's are from central differences of 0.03 Å, which soften the turning of an X–H, so that a free H₂'s or HF's reads up to about 200i cm⁻¹. "}, "known_errors": ["This sort of step hasn't been checked against measurements. Where 17 saddles from the same search were set against experiments, mostly for small molecules on silicon and metals, r²SCAN+rVV10's energy from the gas was off by 0.38 eV on average (70% of their mean size), and too low in 16. These checks, and any counts of repeated searches, are from calculations in our DFT code, another code. The quickest 26 of 28 steps that were searched afresh in both codes had the same sort of outcome, though in one a search found only a part of the path. Their r²SCAN+rVV10 barriers and other energies differed by a mean 0.018 eV (under 2%), and by at most 0.05 eV but for two reaction energies (0.13 and 0.28 eV), whose searches probably found different products. The other 2 weren't compared.", "In a random 44 steps with a whole barrier, a harder search from another seed moved that by a mean 0.04 eV (3%), and lowered no highest saddle by over 0.05 eV, but in two it found only a barrier 0.3 or 0.5 eV (5 or 48%) higher. Of eight with a partial or stray path, it lowered one by 1.05 eV (75% of those barriers' mean). Of 11 with no barrier, it gave a saddle in one. ", "Energies are electronic ones, extrapolated to no smearing, with no zero-point, thermal or entropy terms and no spin–orbit coupling. They hold for this slab and coverage, and the slab's size wasn't varied for this case.", "A surface that earlier steps prepared may not be in its lowest form. "], "reacting_bonds": {"mechanism_searched": "The molecule's Cl goes to Ga. Its H goes to NH₂, which leaves as NH₃.", "where_the_product's_search_began": "over two bonded atoms", "bonds_to_form": ["Ga74–Cl147", "N91–H148"], "bonds_to_break": ["Cl147–H148"], "bonds_free_to_break_or_stay": ["N91–Ga74", "N91–Ga76"]}, "outcome": "No path for this step was found, so the barrier is unknown. The search ended thus: “The search with the potential found no path.” The product is the lowest that a separate search with the potential found, relaxed by DFT. The last earlier step costs about 1 eV or more in r²SCAN+rVV10, and the values here include the relief of any strain that it left.", "values": [{"quantity": "barrier", "definition": "No path was found.", "eV": null}, {"quantity": "reaction energy", "definition": "The energy of the products apart less that of the reactants apart. It's negative where the step releases energy.", "eV": {"HSE06-D3(BJ)": -0.51, "rev-vdW-DF2": -0.52, "RPBE": -0.59}, "zero_point_term_to_add_eV": {"r²SCAN+rVV10": 0.0}}], "states": {"about": "All of these are r²SCAN+rVV10's, unless a key names another method. An atom's number is its place in the cell, and a bonded neighbour is any atom within about 1.3 times the sum of the covalent radii, which at a saddle can be a mere contact. Stiff vibrations are the harmonic ones above 1300 cm⁻¹, of the atoms around the reacting bonds alone. A slab's gap and edges are those of the whole thin slab at its k-points, surface states and underside included, so they aren't the material's own. Where a molecule has no bound empty level, its LUMO is a state of its box. The dipole is the whole cell's, and is positive where its positive end is on top. Bader's charges are from VASP's smooth valence density, in basins that critic2 found, and in tests lay up to 0.23 e from those of our DFT code (about 6% of Si's, and 10% of H's). ", "in_order": [{"state": "the surface before the step", "is": "a minimum", "lengths_Å": {"N91–Ga74": 1.93, "N91–Ga76": 1.92}, "stiff_vibrations_per_cm": [1602, 3264, 3276, 3330, 3413], "bonded_neighbours_Å": {"Ga74": "N80 1.90, N67 1.92, N96 1.93, N91 1.93", "Ga76": "N82 1.89, N91 1.92, N69 1.92, N93 1.92", "N91": "H146 1.02, H115 1.02, Ga76 1.92, Ga74 1.93"}, "bader_charges_e": {"Ga74": 1.64, "Ga76": 1.63, "N91": -1.46}, "gap_eV": {"r²SCAN+rVV10": 2.57, "HSE06-D3(BJ)": 3.58}, "band_edges_from_the_vacuum_eV": {"r²SCAN+rVV10": {"highest_filled": -5.65, "lowest_empty": -3.08}, "HSE06-D3(BJ)": {"highest_filled": -6.32, "lowest_empty": -2.75}}, "dipole_e_Å": 0.0}, {"state": "the arriving gas", "is": "a molecule of HCl", "lengths_Å": {"Cl147–H148": 1.28}, "stiff_vibrations_per_cm": [2979], "bonded_neighbours_Å": {"Cl147": "H148 1.28", "H148": "Cl147 1.28"}, "bader_charges_e": {"Cl147": -0.3, "H148": 0.3}, "homo_lumo_gap_eV": {"r²SCAN+rVV10": 7.79, "HSE06-D3(BJ)": 8.3}}, {"state": "the surface after the step", "is": "a minimum", "lengths_Å": {"Ga74–Cl147": 2.34}, "stiff_vibrations_per_cm": [3038, 3201], "bonded_neighbours_Å": {"Ga74": "N80 1.89, N96 1.90, N67 1.90, Cl147 2.34", "Ga76": "N82 1.89, N93 1.89, N69 1.91, Cl147 2.38", "Cl147": "Ga74 2.34, Ga76 2.38, Ga85 2.42"}, "bader_charges_e": {"Ga74": 1.59, "Ga76": 1.59, "Cl147": -0.6}, "gap_eV": {"r²SCAN+rVV10": 2.05, "HSE06-D3(BJ)": 3.02}, "band_edges_from_the_vacuum_eV": {"r²SCAN+rVV10": {"highest_filled": -6.34, "lowest_empty": -4.28}, "HSE06-D3(BJ)": {"highest_filled": -7.0, "lowest_empty": -3.98}}, "dipole_e_Å": -0.68, "other_bonds_since_the_reactants": "Ga76–Cl147 and Ga85–Cl147 formed, and Ga85–Cl145 parted"}, {"state": "the leaving gas", "is": "a molecule of NH₃", "lengths_Å": {"N91–H148": 1.01}, "stiff_vibrations_per_cm": [1663, 1666, 3449, 3571, 3573], "bonded_neighbours_Å": {"N91": "H146 1.01, H148 1.01, H115 1.01", "H148": "N91 1.01"}, "bader_charges_e": {"N91": -1.24, "H148": 0.42}, "homo_lumo_gap_eV": {"r²SCAN+rVV10": 6.2, "HSE06-D3(BJ)": 6.75}}]}, "structures": {"about": "Positions in Å of the reacting groups and the atoms that hold them, with the vacuum along +z. The minima and saddles are r²SCAN+rVV10's. The slab is periodic in its plane, so two bonded atoms may be printed a cell apart.", "the surface before the step": "N67 0.30 -0.58 14.77; N69 3.12 0.96 14.76; Ga74 -0.12 0.01 16.55; Ga76 2.85 1.68 16.52; N80 -0.99 1.70 16.61; N82 1.87 3.30 16.60; Ga85 2.87 -2.07 18.07; N91 1.65 0.36 17.22; N93 4.50 1.70 17.50; N96 -1.08 -1.36 17.50; H115 1.66 0.30 18.25; H146 2.14 -0.47 16.89", "the surface after the step": "N67 0.30 -0.56 14.79; N69 3.09 0.95 14.80; Ga74 -0.20 0.00 16.54; Ga76 2.91 1.67 16.56; N80 -0.94 1.74 16.63; N82 1.87 3.24 16.64; Ga85 2.82 -1.86 17.69; N93 4.55 1.67 17.50; N96 -1.11 -1.37 17.49; Cl147 1.64 0.23 17.96"}, "notes_on_the_results": {"doubts": ["On the surface after the step, a further molecule has come loose."]}, "run_times": ["search for the lowest product with the learned potential PET-MAD and D3(BJ), 2 runs (146 to 148 atoms): 428 to 566 s each on 16 vCPUs (AMD EPYC).", "r²SCAN+rVV10 relaxation in VASP, with the learned potential PET-MAD choosing the steps (144 atoms): 1,279 s on 16 vCPUs (AMD EPYC).", "r²SCAN+rVV10 single point in VASP, after a rough start in RPBE, 9 runs (144 to 146 atoms): 371 to 485 s each on 32 vCPUs (AMD EPYC, Intel Xeon).", "r²SCAN+rVV10 relaxation of a molecule in VASP, with the learned potential PET-MAD choosing the steps, 3 runs (2 to 4 atoms): 57 to 79 s each on 8 vCPUs (AMD EPYC).", "r²SCAN+rVV10 single point of a molecule in VASP, after a rough start in RPBE, 3 runs (2 to 4 atoms): 91 to 98 s each on 8 vCPUs (AMD EPYC, Intel Xeon).", "r²SCAN+rVV10 relaxation in VASP, with the learned potential PET-MAD choosing the steps, 8 runs (144 to 146 atoms): 338 to 850 s each on 32 vCPUs (AMD EPYC, Intel Xeon).", "relaxations with the learned potential PET-MAD and D3(BJ), 2 runs (144 to 146 atoms): 371 to 757 s each on 8 vCPUs (AMD EPYC).", "search for the step's paths with the learned potential PET-MAD and D3(BJ), 2 runs (148 atoms): 11,871 to 17,080 s each on 16 vCPUs (AMD EPYC, Intel Xeon).", "starts for a second search with the learned potential PET-MAD and D3(BJ), 2 runs (148 atoms): 367 to 611 s each on 8 vCPUs (AMD EPYC, Intel Xeon).", "searches for saddles and their ends with a learned potential, and not DFT, 2 runs (148 atoms): 266 to 325 s each on one shared H100.", "first guesses at the step's saddles with the learned potential PET-MAD and D3(BJ) (148 atoms): 504 s on 16 vCPUs (AMD EPYC).", "relaxations with a learned potential, and not DFT (144 atoms): 26 s on one shared H100.", "checks of the proposed structures with the learned potential PET-MAD and D3(BJ) (148 atoms): 40 s on 8 vCPUs (AMD EPYC).", "rev-vdW-DF2 single point of a molecule in VASP, after a rough start in RPBE, 2 runs (2 to 4 atoms): 31 to 48 s each on 8 vCPUs (AMD EPYC).", "RPBE single point of a molecule in VASP, after a rough start in RPBE, 2 runs (2 to 4 atoms): 16 to 26 s each on 8 vCPUs (AMD EPYC).", "HSE06-D3(BJ) single point of a molecule in VASP, after a rough start in RPBE, 2 runs (2 to 4 atoms): 26 to 37 s each on 8 vCPUs (AMD EPYC).", "rev-vdW-DF2 single point in VASP, after a rough start in RPBE, 2 runs (144 to 146 atoms): 324 to 405 s each on 16 vCPUs (AMD EPYC, Intel Xeon).", "RPBE single point in VASP, after a rough start in RPBE, 2 runs (144 to 146 atoms): 288 to 376 s each on 16 vCPUs (AMD EPYC, Intel Xeon).", "HSE06-D3(BJ) single point in VASP, after a rough start in RPBE, 2 runs (144 to 146 atoms): 909 to 1,128 s each on 32 vCPUs (AMD EPYC).", "r²SCAN+rVV10 force constants by finite differences in VASP, 2 runs (144 to 146 atoms): 6,790 to 7,524 s each on 32 vCPUs (AMD EPYC).", "r²SCAN+rVV10 force constants by finite differences in VASP, 2 runs (2 to 4 atoms): 359 to 508 s each on 8 vCPUs (AMD EPYC)."]}